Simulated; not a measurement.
{"material": "amorphous SiO₂/largely crystalline HfO₂ with an oxide layer of 50% In and 50% Th", "family": "dipole layers between amorphous silica and largely crystalline hafnia", "design": {"dopant": "Th", "codopant": "In", "share": 50}, "added_cations_1e14_per_cm2": {"In": 3.63, "Th": 3.63}, "method": "Learned potentials made this structure. NEP89 quenched the two films, and PET-MAD relaxed them, and then, with every mass set to 25 u, melted the middle of the stack at 5000 K, held it at 3200 K for 4.5 ps, cooled it to 1400 K in 9 ps and then to 100 K, and relaxed it. r²SCAN at 500 eV (PAW, Γ point, dipole correction) then relaxed it for up to 12 steps, towards 0.12 eV/Å. Atoms tagged 0 stayed where the potentials put them, and those tagged 2 moved as one body. The undoped stacks' and crystalline oxides' values were calculated beforehand in the DFT code, with the same PAW files. A threshold shift is the vacuum step of a blank, which is the same stack with a layer of HfO₂, less this stack's.", "check_against_measurements": "This method missed its check: for six elements, differences between mean shifts were 0.32 V off, where 0.25 was allowed and predicting no change gives 0.44. That supports a large change's direction, and not its size. The other quantities are unchecked. No measured shift was compared for In. No measured shift was compared for Th.", "limits": "There is no silicon channel, gate metal or fixed charge, and the layer was put at the interface by hand. The potentials have no explicit long-range electrostatics. PET-MAD's energies favour large dipoles more than r²SCAN's do, so it probably exaggerates differences between layers. The slab's free faces can set its gap. The melt's height is fixed by an assumed volume for each oxide, which the added thickness mostly repeats.", "note": "This is one small glass. Its step scatters from glass to glass by 0.6 to 1.2 V, depending on the layer, so only the mean of many is a prediction. A state's shares are as the DFT code divides it among the atoms, and another division would give other shares.", "zero_of_the_shifts": "The blank only adds HfO₂ to HfO₂, which should shift nothing, yet its vacuum step lies 0.26 ± 0.05 V from that of the stack with no layer, for an unknown cause. So the zero of these shifts is unsure by about that much, and those from the blank were mostly more negative than the measured ones. This layer's mean shift is negative from the blank and positive from the stack with no layer, so the calculation doesn't show which way it moves a threshold.", "threshold_shift_of_all_cells_V": {"mean": -0.2, "standard_error": 0.065, "cells": 126, "mean_from_the_stack_with_no_layer": 0.063}, "r2SCAN": {"vacuum_step_hafnia_less_silica_eV": -0.931, "slab_gap_eV": 3.554, "highest_filled_state_shares": {"O": 0.96, "Si": 0.0, "Hf": 0.04, "Th": 0.0, "In": 0.0}, "lowest_empty_state_shares": {"O": 0.59, "Si": 0.02, "Hf": 0.11, "Th": 0.04, "In": 0.24}, "threshold_shift_V": -0.298, "largest_force_left_eV_per_angstrom": 0.105, "dopants": {"In": {"effective_coordination_number": 4.45, "oxygen_bond_angstrom": 2.097, "share_of_its_oxygens_on_Si": 0.33, "share_of_its_oxygens_on_Hf": 0.72}, "Th": {"effective_coordination_number": 6.26, "oxygen_bond_angstrom": 2.378, "share_of_its_oxygens_on_Si": 0.21, "share_of_its_oxygens_on_Hf": 0.88}}, "Si_O_Si_bridges": 42, "oxygens_on_one_Si": 12, "O_O_bonds": 0}, "structure_from_the_learned_potentials": {"cell_angstrom": [10.5, 10.5, 29.0], "elements": "O Si O O Si Si O O O O O Si O Si O Si O O Si O O O O Si Si O Si O Si O Si O O O Si Si O O Si O O O Si O Si O Si Si Si O O O Si Si O O O Si O O O O O O O Si O O O O O O O O O Hf Hf O O O O O O O O Hf O O O O O O O Hf O O O O O O Hf Hf O O O O Hf O Hf Hf O O O Hf Hf O O O O Hf O O O Hf O Hf O O O Hf Hf Hf O Hf O Hf O Hf Hf Hf Hf O O Hf O Th O O O O O Th Th O O O In O In O O In Th O In O", "tags": "1000001100100110001011011011110010101011100100010011000011100010000010102122111222221221122212122111122111111221111212211121222222222211112211111111111111111111111111", "positions_angstrom": [[8.987, 9.331, 9.534], [5.124, 1.172, 6.083], [5.323, 3.706, 8.421], [8.865, 1.651, 5.786], [7.66, 2.62, 6.305], [10.136, 1.412, 6.756], [5.262, 1.014, 12.366], [3.504, 0.293, 10.339], [8.237, 4.099, 6.052], [4.528, 6.225, 8.427], [0.009, 6.551, 17.416], [8.641, 9.618, 7.913], [7.549, 8.554, 5.061], [3.721, 0.953, 11.782], [3.256, 2.494, 11.684], [0.167, 6.698, 8.447], [8.772, 8.165, 7.211], [3.753, 8.69, 8.888], [2.704, 9.88, 9.264], [9.89, 0.076, 7.634], [9.877, 4.184, 10.169], [6.746, 3.314, 12.381], [0.75, 8.021, 7.651], [10.314, 8.756, 10.354], [1.182, 6.961, 16.301], [2.434, 0.303, 7.947], [5.762, 7.49, 11.292], [10.125, 8.658, 12.0], [2.353, 3.462, 10.757], [3.275, 4.353, 9.804], [5.025, 7.752, 8.472], [9.002, 6.321, 5.242], [6.226, 1.87, 10.158], [10.246, 2.674, 7.785], [9.426, 1.497, 11.789], [6.013, 2.256, 8.618], [0.144, 0.701, 12.39], [3.163, 4.462, 7.024], [10.349, 2.797, 9.399], [1.383, 4.282, 11.787], [5.302, 8.768, 12.166], [3.552, 1.296, 5.703], [1.809, 5.321, 6.721], [3.046, 0.033, 12.933], [9.44, 5.14, 6.271], [1.423, 5.681, 8.274], [2.34, 0.419, 6.337], [10.258, 4.373, 11.77], [8.935, 7.883, 5.602], [7.305, 10.165, 7.188], [1.275, 9.432, 9.991], [9.531, 3.018, 12.518], [4.047, 4.688, 8.416], [1.264, 8.144, 6.102], [5.156, 1.198, 7.721], [0.493, 4.634, 6.001], [6.06, 7.903, 9.715], [6.527, 1.832, 11.753], [9.487, 1.66, 10.175], [9.471, 5.82, 7.748], [0.996, 1.225, 5.931], [10.416, 8.448, 5.198], [9.679, 5.493, 12.716], [2.024, 6.709, 5.855], [6.22, 2.295, 5.593], [6.49, 9.203, 6.14], [7.465, 2.416, 7.909], [5.609, 8.139, 6.996], [10.363, 7.164, 9.942], [2.268, 9.375, 5.814], [1.404, 2.566, 9.792], [5.518, 10.246, 5.405], [4.434, 5.054, 23.889], [4.209, 3.227, 16.703], [6.919, 10.302, 22.121], [8.394, 3.303, 23.508], [3.356, 9.575, 16.936], [9.969, 0.332, 15.218], [7.333, 7.661, 17.309], [1.669, 3.3, 22.122], [4.436, 8.552, 23.885], [6.916, 3.304, 22.126], [9.641, 3.311, 21.921], [4.437, 1.552, 23.886], [1.596, 2.548, 15.082], [5.804, 5.054, 22.416], [4.394, 10.305, 21.929], [2.832, 4.711, 18.692], [2.876, 8.846, 14.881], [1.669, 6.799, 22.125], [1.994, 1.548, 23.936], [9.689, 1.555, 23.874], [3.001, 9.35, 19.042], [0.555, 5.05, 22.407], [7.105, 5.132, 14.407], [7.248, 8.554, 23.937], [1.994, 5.047, 23.938], [0.653, 1.528, 20.319], [5.81, 1.339, 20.346], [10.315, 0.176, 17.858], [3.941, 0.395, 19.91], [0.558, 8.549, 22.405], [4.39, 6.805, 21.93], [6.319, 2.862, 18.269], [7.386, 0.13, 17.22], [4.844, 10.416, 15.593], [8.129, 3.429, 14.285], [8.366, 1.299, 19.765], [4.573, 9.297, 13.967], [0.559, 1.549, 22.404], [7.249, 1.552, 23.936], [2.026, 0.359, 16.503], [8.503, 9.118, 19.192], [10.101, 10.323, 19.806], [2.915, 3.969, 15.354], [1.994, 8.551, 23.936], [5.978, 5.5, 17.234], [6.918, 6.802, 22.126], [1.671, 10.3, 22.119], [4.791, 4.375, 18.363], [0.401, 8.052, 15.352], [5.966, 8.82, 20.173], [9.687, 5.055, 23.882], [7.435, 3.134, 19.863], [9.689, 8.551, 23.877], [8.395, 6.801, 23.509], [4.389, 3.308, 21.931], [9.642, 6.804, 21.92], [7.247, 5.052, 23.939], [3.14, 3.299, 23.515], [8.395, 10.301, 23.506], [5.806, 1.552, 22.414], [9.645, 10.303, 21.92], [3.141, 10.299, 23.512], [0.658, 8.643, 20.273], [1.622, 3.3, 19.701], [4.934, 0.166, 18.155], [6.634, 6.661, 15.675], [3.141, 6.799, 23.515], [5.807, 8.553, 22.414], [6.933, 10.437, 19.186], [5.996, 4.717, 20.175], [3.239, 2.151, 19.538], [0.444, 1.656, 16.445], [7.089, 6.789, 11.952], [1.024, 9.835, 13.902], [4.534, 6.611, 19.062], [8.434, 4.659, 19.063], [1.8, 5.613, 15.675], [9.401, 3.427, 15.858], [0.6, 3.07, 17.973], [6.763, 6.854, 19.334], [2.352, 6.973, 19.538], [7.902, 1.025, 12.127], [0.934, 5.107, 20.312], [4.702, 6.263, 11.423], [8.782, 7.308, 12.912], [4.075, 4.327, 13.915], [5.566, 5.016, 12.752], [8.17, 7.818, 14.815], [2.311, 7.71, 17.237], [5.79, 1.565, 16.582], [8.992, 9.143, 16.689], [6.922, 2.212, 15.006], [9.786, 4.633, 17.533], [5.215, 7.592, 14.819]]}, "structure_after_r2SCAN": {"cell_angstrom": [10.5, 10.5, 29.0], "elements": "O Si O O Si Si O O O O O Si O Si O Si O O Si O O O O Si Si O Si O Si O Si O O O Si Si O O Si O O O Si O Si O Si Si Si O O O Si Si O O O Si O O O O O O O Si O O O O O O O O O Hf Hf O O O O O O O O Hf O O O O O O O Hf O O O O O O Hf Hf O O O O Hf O Hf Hf O O O Hf Hf O O O O Hf O O O Hf O Hf O O O Hf Hf Hf O Hf O Hf O Hf Hf Hf Hf O O Hf O Th O O O O O Th Th O O O In O In O O In Th O In O", "tags": "1000001100100110001011011011110010101011100100010011000011100010000010102122111222221221122212122111122111111221111212211121222222222211112211111111111111111111111111", "positions_angstrom": [[8.999, 9.347, 9.528], [5.124, 1.172, 6.083], [5.323, 3.706, 8.421], [8.865, 1.651, 5.786], [7.66, 2.62, 6.305], [10.136, 1.412, 6.756], [5.219, 1.151, 12.354], [3.583, 0.364, 10.231], [8.237, 4.099, 6.052], [4.528, 6.225, 8.427], [-0.29, 6.643, 16.989], [8.641, 9.618, 7.913], [7.549, 8.554, 5.061], [3.729, 0.995, 11.692], [3.13, 2.479, 11.68], [0.167, 6.698, 8.447], [8.772, 8.165, 7.211], [3.753, 8.69, 8.888], [2.731, 9.894, 9.253], [9.89, 0.076, 7.634], [9.853, 4.256, 10.129], [6.731, 3.45, 12.17], [0.75, 8.021, 7.651], [10.342, 8.786, 10.326], [0.953, 7.049, 15.97], [2.434, 0.303, 7.947], [5.907, 7.65, 11.196], [10.141, 8.692, 11.952], [2.311, 3.499, 10.748], [3.292, 4.356, 9.816], [5.025, 7.752, 8.472], [9.002, 6.321, 5.242], [6.21, 1.815, 10.127], [10.246, 2.674, 7.785], [9.384, 1.534, 11.696], [6.013, 2.256, 8.618], [0.151, 0.727, 12.143], [3.163, 4.462, 7.024], [10.301, 2.852, 9.38], [1.363, 4.375, 11.75], [5.64, 8.985, 12.059], [3.552, 1.296, 5.703], [1.809, 5.321, 6.721], [3.068, -0.063, 12.72], [9.44, 5.14, 6.271], [1.423, 5.681, 8.274], [2.34, 0.419, 6.337], [10.238, 4.414, 11.727], [8.935, 7.883, 5.602], [7.305, 10.165, 7.188], [1.316, 9.443, 9.981], [9.538, 3.039, 12.433], [4.047, 4.688, 8.416], [1.264, 8.144, 6.102], [5.156, 1.198, 7.721], [0.493, 4.634, 6.001], [6.148, 7.988, 9.602], [6.501, 1.909, 11.715], [9.362, 1.743, 10.091], [9.471, 5.82, 7.748], [0.996, 1.225, 5.931], [10.416, 8.448, 5.198], [9.627, 5.482, 12.717], [2.024, 6.709, 5.855], [6.22, 2.295, 5.593], [6.49, 9.203, 6.14], [7.465, 2.416, 7.909], [5.609, 8.139, 6.996], [10.378, 7.185, 9.934], [2.268, 9.375, 5.814], [1.347, 2.62, 9.787], [5.518, 10.246, 5.405], [4.178, 5.248, 23.525], [4.024, 3.467, 16.361], [6.663, 10.497, 21.758], [8.137, 3.497, 23.144], [3.194, 9.634, 16.618], [9.803, 0.48, 14.916], [7.005, 8.003, 17.0], [1.413, 3.494, 21.759], [4.18, 8.746, 23.522], [6.66, 3.498, 21.762], [9.385, 3.506, 21.557], [4.181, 1.747, 23.522], [1.503, 2.607, 14.738], [5.548, 5.248, 22.052], [4.138, 10.499, 21.565], [2.705, 4.894, 18.503], [2.834, 8.809, 14.688], [1.413, 6.994, 21.761], [1.738, 1.742, 23.572], [9.433, 1.749, 23.511], [2.829, 9.453, 18.712], [0.299, 5.244, 22.044], [7.101, 5.252, 14.221], [6.992, 8.748, 23.573], [1.737, 5.242, 23.574], [0.426, 1.727, 19.973], [5.585, 1.518, 19.996], [10.184, 0.363, 17.525], [3.745, 0.532, 19.546], [0.302, 8.743, 22.041], [4.134, 6.999, 21.566], [6.107, 3.036, 17.958], [7.23, 0.398, 16.915], [4.781, 10.426, 15.309], [8.045, 3.523, 14.052], [8.158, 1.5, 19.431], [4.554, 9.27, 13.745], [0.303, 1.743, 22.041], [6.993, 1.746, 23.572], [1.853, 0.372, 16.057], [8.315, 9.332, 18.844], [9.908, 10.513, 19.462], [2.75, 4.1, 14.956], [1.738, 8.745, 23.572], [5.993, 5.625, 16.982], [6.662, 6.997, 21.762], [1.415, 10.495, 21.756], [4.64, 4.581, 18.028], [0.219, 8.128, 14.97], [5.747, 9.015, 19.832], [9.431, 5.249, 23.518], [7.228, 3.314, 19.558], [9.433, 8.746, 23.513], [8.139, 6.995, 23.145], [4.133, 3.502, 21.567], [9.385, 6.998, 21.556], [6.991, 5.247, 23.575], [2.883, 3.493, 23.151], [8.139, 10.496, 23.142], [5.55, 1.746, 22.05], [9.388, 10.498, 21.556], [2.885, 10.493, 23.148], [0.448, 8.829, 19.918], [1.46, 3.473, 19.409], [4.734, 0.328, 17.794], [6.54, 6.792, 15.431], [2.885, 6.993, 23.151], [5.551, 8.748, 22.05], [6.735, 10.637, 18.857], [5.795, 4.926, 19.841], [3.015, 2.254, 19.16], [0.285, 1.817, 16.116], [7.185, 6.803, 11.763], [1.027, 9.954, 13.759], [4.401, 6.789, 18.608], [8.253, 4.814, 18.773], [1.63, 5.726, 15.345], [9.309, 3.429, 15.628], [0.534, 3.232, 17.642], [6.586, 7.054, 18.994], [2.21, 7.127, 19.252], [7.871, 1.112, 12.135], [0.685, 5.293, 19.942], [4.704, 6.577, 11.369], [8.821, 7.345, 12.835], [3.972, 4.426, 13.561], [5.548, 5.192, 12.588], [8.0, 8.007, 14.591], [2.02, 7.813, 16.963], [5.589, 1.73, 16.269], [8.766, 9.389, 16.356], [6.757, 2.364, 14.727], [9.624, 4.716, 17.286], [5.067, 7.456, 14.443]]}, "run_times": ["melt and quench of 2 cells with the learned potential PET-MAD, 64 runs (166 atoms): 2,127 to 7,478 s each on 4 vCPUs (AMD EPYC, Intel Xeon).", "r²SCAN relaxation, 128 runs (166 atoms): 109 to 1,569 s each on 16 vCPUs (AMD EPYC, Intel Xeon).", "HSE06 single point, 4 runs (166 atoms): 486 to 1,029 s each on 16 vCPUs (AMD EPYC, Intel Xeon)."]}